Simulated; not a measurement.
{"material": "amorphous Ti₀.₈Sc₀.₂O₁.₉ on 4H-SiC", "family": "amorphous insulators on GaN and silicon carbide", "design": {"channel": "4H-SiC", "host": "Ti", "guest": "Sc", "share": 0.2, "nitrogen": 0}, "what": "one periodic stack of amorphous Ti₀.₈Sc₀.₂O₁.₉ and 4H-SiC(0001), with two interfaces", "formula": "Sc6Ti24C120H24O69Si120", "method": "Quenched from the melt with the learned potential PET-MAD, and partly relaxed in r²SCAN with the channel's inner planes held. The barriers use this stack's line-up, HSE06 edges for the channel, and dielectric-dependent PBE0 edges for the vibrating glass. The channel is two mirrored halves, whose backs are capped with hydrogen and face each other across a gap.", "check_against_measurements": {"summary": "Barriers for holes were compared with 18 photoemission values from three groups, mostly of simple oxides on GaN. A change of insulator within one group's values was 0.63 eV off, against 1.03 eV for predicting no change, but among the metal oxides alone it was hardly better than predicting no change. Barriers for electrons failed the same check (1.6 eV off, no better than no change), and oxynitrides, the interface's own dipole and the other properties are unchecked.", "properties": {"barrier for holes": {"bar": "missed, with an error in a change of 0.63 eV, where 0.5 was allowed and predicting no change gives 1.03", "least_change_taken_as_resolved": "0.65 eV"}}, "failed": {"barrier for electrons": "an error in a change of 1.63 eV, against a bar of 0.50 and 1.60 for predicting no change"}}, "known_limit": "Against 12 measured cases on GaN and SiC, ten of this method's conduction edges were within about 0.8 eV, as often high as low. MgO's was about 3 eV too low, and that of an oxide of Al and Ti 1.5 eV too high. So a change in the barrier for electrons between insulators was no better than predicting none.", "caveats": ["By our own rule, a cell is partly crystallised if its cations' strongest Bragg peak is over half a perfect crystal's. Glassy ones have 0.15 to 0.4 of it, and some lie between.", "The hybrid's gaps of these glasses can miss those of real films by about 2 eV either way. Silica's is 9.9 eV against a measured 8.9 (Afanas'ev and Stesmans, 2000), and MgO's barriers on GaN are 2.3 eV for holes and 0.1 for electrons, against a measured 1.2 and 2.8 (Supardan and colleagues, 2019)."], "quench_ps": 13.8, "partly_crystallised": false, "strongest_bragg_peak_of_the_cations": 0.362, "barriers_ev": {"electrons": -0.395, "holes": 2.03}, "r2scan_gap_at_one_k_point_ev": 1.403, "largest_force_left_ev_angstrom": 0.121, "structure_from_learned_potential": {"lattice_angstrom": [[9.228, 5.328, 0.0], [-9.228, 5.328, 0.0], [0.0, 0.0, 42.418]], "sites_fractional": [["Si", 0.0012, 0.5014, 0.6459], ["Si", 0.1647, 0.8324, 0.6455], ["Si", 0.9999, 0.0005, 0.6448], ["Si", 0.1657, 0.3316, 0.6457], ["Si", 0.3306, 0.6664, 0.6468], ["Si", 0.3301, 0.1651, 0.6462], ["Si", 0.5018, 0.5019, 0.6469], ["Si", 0.6619, 0.8319, 0.6471], ["Si", 0.5003, 0.9999, 0.6465], ["Si", 0.6664, 0.3333, 0.6469], ["Si", 0.8304, 0.6681, 0.6453], ["Si", 0.8308, 0.1659, 0.6475], ["C", 0.1667, 0.6674, 0.6308], ["C", 0.3332, 0.9996, 0.6318], ["C", 0.1659, 0.1664, 0.6303], ["C", 0.3333, 0.5007, 0.6324], ["C", 0.4975, 0.8328, 0.6317], ["C", 0.4984, 0.3333, 0.6323], ["C", 0.6649, 0.668, 0.6309], ["C", 0.8306, 0.9984, 0.6322], ["C", 0.6649, 0.1659, 0.6313], ["C", 0.833, 0.5013, 0.632], ["C", 0.9989, 0.8329, 0.6307], ["C", 0.9988, 0.3328, 0.6319], ["Si", 0.1669, 0.6668, 0.5866], ["Si", 0.3337, 0.0001, 0.587], ["Si", 0.1666, 0.1667, 0.5864], ["Si", 0.3335, 0.5003, 0.5872], ["Si", 0.4996, 0.8333, 0.587], ["Si", 0.4996, 0.3333, 0.5873], ["Si", 0.6663, 0.6671, 0.5867], ["Si", 0.8324, 0.9996, 0.5872], ["Si", 0.6662, 0.1663, 0.5871], ["Si", 0.8332, 0.5001, 0.5871], ["Si", 0.9997, 0.8331, 0.5865], ["Si", 0.9995, 0.333, 0.5871], ["C", 0.1667, 0.5, 0.572], ["C", 0.3333, 0.8333, 0.572], ["C", 0.1667, 1.0, 0.572], ["C", 0.3333, 0.3333, 0.572], ["C", 0.5, 0.6667, 0.572], ["C", 0.5, 0.1667, 0.572], ["C", 0.6667, 0.5, 0.572], ["C", 0.8333, 0.8333, 0.572], ["C", 0.6667, 1.0, 0.572], ["C", 0.8333, 0.3333, 0.572], ["C", 0.0, 0.6667, 0.572], ["C", 0.0, 0.1667, 0.572], ["Si", 0.1667, 0.5, 0.5273], ["Si", 0.3333, 0.8333, 0.5273], ["Si", 0.1667, 1.0, 0.5273], ["Si", 0.3333, 0.3333, 0.5273], ["Si", 0.5, 0.6667, 0.5273], ["Si", 0.5, 0.1667, 0.5273], ["Si", 0.6667, 0.5, 0.5273], ["Si", 0.8333, 0.8333, 0.5273], ["Si", 0.6667, 1.0, 0.5273], ["Si", 0.8333, 0.3333, 0.5273], ["Si", 0.0, 0.6667, 0.5273], ["Si", 0.0, 0.1667, 0.5273], ["C", 0.1667, 0.6667, 0.5125], ["C", 0.3333, 0.0, 0.5125], ["C", 0.1667, 0.1667, 0.5125], ["C", 0.3333, 0.5, 0.5125], ["C", 0.5, 0.8333, 0.5125], ["C", 0.5, 0.3333, 0.5125], ["C", 0.6667, 0.6667, 0.5125], ["C", 0.8333, 0.0, 0.5125], ["C", 0.6667, 0.1667, 0.5125], ["C", 0.8333, 0.5, 0.5125], ["C", 0.0, 0.8333, 0.5125], ["C", 0.0, 0.3333, 0.5125], ["Si", 0.1667, 0.6667, 0.468], ["Si", 0.3333, 0.0, 0.468], ["Si", 0.1667, 0.1667, 0.468], ["Si", 0.3333, 0.5, 0.468], ["Si", 0.5, 0.8333, 0.468], ["Si", 0.5, 0.3333, 0.468], ["Si", 0.6667, 0.6667, 0.468], ["Si", 0.8333, 0.0, 0.468], ["Si", 0.6667, 0.1667, 0.468], ["Si", 0.8333, 0.5, 0.468], ["Si", 0.0, 0.8333, 0.468], ["Si", 0.0, 0.3333, 0.468], ["C", 1.0, 0.5, 0.4533], ["C", 0.1667, 0.8333, 0.4533], ["C", 0.0, 0.0, 0.4533], ["C", 0.1667, 0.3333, 0.4533], ["C", 0.3333, 0.6667, 0.4533], ["C", 0.3333, 0.1667, 0.4533], ["C", 0.5, 0.5, 0.4533], ["C", 0.6667, 0.8333, 0.4533], ["C", 0.5, 1.0, 0.4533], ["C", 0.6667, 0.3333, 0.4533], ["C", 0.8333, 0.6667, 0.4533], ["C", 0.8333, 0.1667, 0.4533], ["Si", 1.0, 0.5, 0.4086], ["Si", 0.1667, 0.8333, 0.4086], ["Si", 0.0, 0.0, 0.4086], ["Si", 0.1667, 0.3333, 0.4086], ["Si", 0.3333, 0.6667, 0.4086], ["Si", 0.3333, 0.1667, 0.4086], ["Si", 0.5, 0.5, 0.4086], ["Si", 0.6667, 0.8333, 0.4086], ["Si", 0.5, 1.0, 0.4086], ["Si", 0.6667, 0.3333, 0.4086], ["Si", 0.8333, 0.6667, 0.4086], ["Si", 0.8333, 0.1667, 0.4086], ["C", 0.1667, 0.6667, 0.3937], ["C", 0.3333, 0.0, 0.3937], ["C", 0.1667, 0.1667, 0.3937], ["C", 0.3333, 0.5, 0.3937], ["C", 0.5, 0.8333, 0.3937], ["C", 0.5, 0.3333, 0.3937], ["C", 0.6667, 0.6667, 0.3937], ["C", 0.8333, 0.0, 0.3937], ["C", 0.6667, 0.1667, 0.3937], ["C", 0.8333, 0.5, 0.3937], ["C", 0.0, 0.8333, 0.3937], ["C", 0.0, 0.3333, 0.3937], ["H", 0.1667, 0.6667, 0.3685], ["H", 0.3333, 0.0, 0.3685], ["H", 0.1667, 0.1667, 0.3685], ["H", 0.3333, 0.5, 0.3685], ["H", 0.5, 0.8333, 0.3685], ["H", 0.5, 0.3333, 0.3685], ["H", 0.6667, 0.6667, 0.3685], ["H", 0.8333, 0.0, 0.3685], ["H", 0.6667, 0.1667, 0.3685], ["H", 0.8333, 0.5, 0.3685], ["H", 0.0, 0.8333, 0.3685], ["H", 0.0, 0.3333, 0.3685], ["Si", 0.0013, 0.5033, 0.9992], ["Si", 0.1659, 0.8394, 0.0001], ["Si", 0.0029, 0.0065, 0.0005], ["Si", 0.1675, 0.3372, 0.0014], ["Si", 0.33, 0.6688, 0.9992], ["Si", 0.3355, 0.1704, 0.9993], ["Si", 0.4997, 0.5058, 0.9983], ["Si", 0.6655, 0.8366, 0.9995], ["Si", 0.5027, 0.0031, 0.9991], ["Si", 0.6632, 0.3324, 0.9986], ["Si", 0.8321, 0.6692, 0.998], ["Si", 0.8347, 0.1706, 0.0004], ["C", 0.1658, 0.6714, 0.0144], ["C", 0.3359, 0.0036, 0.0144], ["C", 0.1698, 0.1706, 0.0153], ["C", 0.3333, 0.5043, 0.0148], ["C", 0.4983, 0.8348, 0.0143], ["C", 0.4999, 0.3377, 0.0138], ["C", 0.6676, 0.6705, 0.014], ["C", 0.8336, 0.0025, 0.0145], ["C", 0.6674, 0.169, 0.0148], ["C", 0.8319, 0.5013, 0.0129], ["C", 0.9978, 0.8359, 0.0144], ["C", 0.9998, 0.3366, 0.0153], ["Si", 0.1667, 0.6675, 0.059], ["Si", 0.3341, 0.0006, 0.059], ["Si", 0.1676, 0.1674, 0.0595], ["Si", 0.3337, 0.501, 0.0591], ["Si", 0.4995, 0.8334, 0.059], ["Si", 0.4998, 0.3342, 0.0587], ["Si", 0.667, 0.6673, 0.0587], ["Si", 0.8332, 0.0001, 0.0592], ["Si", 0.6667, 0.1671, 0.0591], ["Si", 0.8328, 0.5001, 0.0584], ["Si", 0.9991, 0.8334, 0.0591], ["Si", 0.9997, 0.334, 0.0595], ["C", 0.1667, 0.5, 0.0741], ["C", 0.3333, 0.8333, 0.0741], ["C", 0.1667, 1.0, 0.0741], ["C", 0.3333, 0.3333, 0.0741], ["C", 0.5, 0.6667, 0.0741], ["C", 0.5, 0.1667, 0.0741], ["C", 0.6667, 0.5, 0.0741], ["C", 0.8333, 0.8333, 0.0741], ["C", 0.6667, 1.0, 0.0741], ["C", 0.8333, 0.3333, 0.0741], ["C", 0.0, 0.6667, 0.0741], ["C", 0.0, 0.1667, 0.0741], ["Si", 0.1667, 0.5, 0.1187], ["Si", 0.3333, 0.8333, 0.1187], ["Si", 0.1667, 1.0, 0.1187], ["Si", 0.3333, 0.3333, 0.1187], ["Si", 0.5, 0.6667, 0.1187], ["Si", 0.5, 0.1667, 0.1187], ["Si", 0.6667, 0.5, 0.1187], ["Si", 0.8333, 0.8333, 0.1187], ["Si", 0.6667, 1.0, 0.1187], ["Si", 0.8333, 0.3333, 0.1187], ["Si", 0.0, 0.6667, 0.1187], ["Si", 0.0, 0.1667, 0.1187], ["C", 0.1667, 0.6667, 0.1336], ["C", 0.3333, 0.0, 0.1336], ["C", 0.1667, 0.1667, 0.1336], ["C", 0.3333, 0.5, 0.1336], ["C", 0.5, 0.8333, 0.1336], ["C", 0.5, 0.3333, 0.1336], ["C", 0.6667, 0.6667, 0.1336], ["C", 0.8333, 0.0, 0.1336], ["C", 0.6667, 0.1667, 0.1336], ["C", 0.8333, 0.5, 0.1336], ["C", 0.0, 0.8333, 0.1336], ["C", 0.0, 0.3333, 0.1336], ["Si", 0.1667, 0.6667, 0.1781], ["Si", 0.3333, 0.0, 0.1781], ["Si", 0.1667, 0.1667, 0.1781], ["Si", 0.3333, 0.5, 0.1781], ["Si", 0.5, 0.8333, 0.1781], ["Si", 0.5, 0.3333, 0.1781], ["Si", 0.6667, 0.6667, 0.1781], ["Si", 0.8333, 0.0, 0.1781], ["Si", 0.6667, 0.1667, 0.1781], ["Si", 0.8333, 0.5, 0.1781], ["Si", 0.0, 0.8333, 0.1781], ["Si", 0.0, 0.3333, 0.1781], ["C", 1.0, 0.5, 0.1928], ["C", 0.1667, 0.8333, 0.1928], ["C", 0.0, 0.0, 0.1928], ["C", 0.1667, 0.3333, 0.1928], ["C", 0.3333, 0.6667, 0.1928], ["C", 0.3333, 0.1667, 0.1928], ["C", 0.5, 0.5, 0.1928], ["C", 0.6667, 0.8333, 0.1928], ["C", 0.5, 1.0, 0.1928], ["C", 0.6667, 0.3333, 0.1928], ["C", 0.8333, 0.6667, 0.1928], ["C", 0.8333, 0.1667, 0.1928], ["Si", 1.0, 0.5, 0.2374], ["Si", 0.1667, 0.8333, 0.2374], ["Si", 0.0, 0.0, 0.2374], ["Si", 0.1667, 0.3333, 0.2374], ["Si", 0.3333, 0.6667, 0.2374], ["Si", 0.3333, 0.1667, 0.2374], ["Si", 0.5, 0.5, 0.2374], ["Si", 0.6667, 0.8333, 0.2374], ["Si", 0.5, 1.0, 0.2374], ["Si", 0.6667, 0.3333, 0.2374], ["Si", 0.8333, 0.6667, 0.2374], ["Si", 0.8333, 0.1667, 0.2374], ["C", 0.1667, 0.6667, 0.2523], ["C", 0.3333, 0.0, 0.2523], ["C", 0.1667, 0.1667, 0.2523], ["C", 0.3333, 0.5, 0.2523], ["C", 0.5, 0.8333, 0.2523], ["C", 0.5, 0.3333, 0.2523], ["C", 0.6667, 0.6667, 0.2523], ["C", 0.8333, 0.0, 0.2523], ["C", 0.6667, 0.1667, 0.2523], ["C", 0.8333, 0.5, 0.2523], ["C", 0.0, 0.8333, 0.2523], ["C", 0.0, 0.3333, 0.2523], ["H", 0.1667, 0.6667, 0.2775], ["H", 0.3333, 0.0, 0.2775], ["H", 0.1667, 0.1667, 0.2775], ["H", 0.3333, 0.5, 0.2775], ["H", 0.5, 0.8333, 0.2775], ["H", 0.5, 0.3333, 0.2775], ["H", 0.6667, 0.6667, 0.2775], ["H", 0.8333, 0.0, 0.2775], ["H", 0.6667, 0.1667, 0.2775], ["H", 0.8333, 0.5, 0.2775], ["H", 0.0, 0.8333, 0.2775], ["H", 0.0, 0.3333, 0.2775], ["O", 0.8395, 0.1652, 0.9615], ["O", 0.5004, 0.5243, 0.9606], ["O", 0.5317, 0.3117, 0.9016], ["O", 0.6365, 0.8172, 0.686], ["O", 0.5862, 0.941, 0.7525], ["O", 0.0258, 0.1732, 0.7406], ["O", 0.3221, 0.6653, 0.9602], ["O", 0.0029, 0.8137, 0.7865], ["O", 0.8743, 0.8769, 0.852], ["Ti", 0.9745, 0.2983, 0.7628], ["O", 0.6718, 0.3315, 0.6848], ["O", 0.8584, 0.0395, 0.9143], ["O", 0.7981, 0.5463, 0.893], ["O", 0.1705, 0.3168, 0.6841], ["Ti", 0.6568, 0.5272, 0.7901], ["Ti", 0.0136, 0.2108, 0.9352], ["Ti", 0.6994, 0.7608, 0.8373], ["O", 0.0179, 0.5117, 0.9611], ["O", 0.1551, 0.3342, 0.963], ["O", 0.6867, 0.1657, 0.8236], ["O", 0.1584, 0.8616, 0.9619], ["O", 0.5699, 0.8628, 0.9036], ["O", 0.6531, 0.8433, 0.9608], ["O", 0.3773, 0.6751, 0.7902], ["O", 0.3062, 0.533, 0.9082], ["Ti", 0.2259, 0.8599, 0.8833], ["O", 0.8016, 0.0694, 0.8608], ["O", 0.0903, 0.5009, 0.7488], ["Ti", 0.1994, 0.5355, 0.808], ["O", 0.9897, 0.3808, 0.8047], ["O", 0.0127, 0.0017, 0.6835], ["O", 0.1343, 0.9911, 0.7333], ["O", 0.0141, 0.6886, 0.733], ["O", 0.8926, 0.1056, 0.7923], ["Sc", 0.5705, 0.1705, 0.7845], ["O", 0.0129, 0.8684, 0.9074], ["O", 0.6453, 0.6558, 0.9005], ["O", 0.8252, 0.6864, 0.6842], ["Ti", 0.6494, 0.6497, 0.7144], ["Ti", 0.3056, 0.274, 0.7822], ["O", 0.2211, 0.5147, 0.8475], ["Ti", 0.9594, 0.0513, 0.8767], ["O", 0.1503, 0.9122, 0.849], ["O", 0.0566, 0.2204, 0.8517], ["O", 0.7976, 0.2599, 0.7539], ["O", 0.5024, 0.3345, 0.7936], ["Sc", 0.5845, 0.0005, 0.8629], ["O", 0.3352, 0.1585, 0.9602], ["O", 0.0247, 0.0311, 0.962], ["O", 0.1455, 0.6815, 0.9042], ["Ti", 0.1573, 0.9993, 0.9365], ["O", 0.6969, 0.7351, 0.7927], ["O", 0.2297, 0.3859, 0.7901], ["O", 0.172, 0.0873, 0.7946], ["O", 0.6399, 0.3092, 0.9604], ["Ti", 0.9839, 0.8354, 0.7101], ["O", 0.1459, 0.6957, 0.8027], ["Ti", 0.8369, 0.6956, 0.9163], ["O", 0.6426, 0.561, 0.8378], ["O", 0.8196, 0.1626, 0.6853], ["Ti", 0.5115, 0.1817, 0.9309], ["O", 0.5208, 0.6914, 0.7382], ["O", 0.8313, 0.6717, 0.9591], ["O", 0.3143, 0.8091, 0.7313], ["O", 0.3131, 0.0191, 0.9104], ["Ti", 0.5935, 0.4788, 0.8801], ["Sc", 0.9755, 0.9871, 0.7692], ["O", 0.3246, 0.6724, 0.686], ["Ti", 0.4876, 0.8222, 0.7159], ["O", 0.1564, 0.8296, 0.6845], ["Sc", 0.3308, 0.0074, 0.7167], ["Ti", 0.1531, 0.5514, 0.9293], ["Ti", 0.8763, 0.1955, 0.8267], ["Ti", 0.9933, 0.6433, 0.7766], ["O", 0.623, 0.1223, 0.9061], ["O", 0.8131, 0.5097, 0.7918], ["O", 0.5198, 0.0139, 0.9603], ["Ti", 0.1668, 0.1837, 0.7114], ["O", 0.594, 0.8487, 0.8278], ["O", 0.3124, 0.15, 0.6849], ["O", 0.5043, 0.1438, 0.7399], ["O", 0.3919, 0.4029, 0.8686], ["O", 0.5003, 0.9954, 0.6866], ["Sc", 0.4916, 0.6665, 0.9319], ["Ti", 0.1455, 0.6324, 0.7151], ["O", 0.5246, 0.5203, 0.6853], ["O", 0.3724, 0.877, 0.8624], ["Ti", 0.194, 0.9179, 0.809], ["O", 0.6501, 0.541, 0.7469], ["O", 0.0226, 0.5163, 0.6842], ["Ti", 0.5556, 0.7989, 0.782], ["O", 0.1291, 0.1697, 0.9054], ["O", 0.0421, 0.3607, 0.909], ["Sc", 0.6826, 0.1917, 0.7121], ["O", 0.313, 0.2784, 0.7401], ["Ti", 0.6686, 0.0021, 0.9316], ["O", 0.3817, 0.0121, 0.7994], ["O", 0.8447, 0.8318, 0.7344], ["Ti", 0.2209, 0.3819, 0.8782]]}, "structure_after_r2scan": {"lattice_angstrom": [[9.228, 5.328, 0.0], [-9.228, 5.328, 0.0], [0.0, 0.0, 42.418]], "sites_fractional": [["Si", 0.0018, 0.4995, 0.6453], ["Si", 0.1653, 0.8298, 0.645], ["Si", 0.0, 0.999, 0.6452], ["Si", 0.1661, 0.3295, 0.6462], ["Si", 0.332, 0.6651, 0.6465], ["Si", 0.3305, 0.1636, 0.646], ["Si", 0.5024, 0.5003, 0.647], ["Si", 0.6623, 0.8307, 0.6474], ["Si", 0.5011, 0.9985, 0.6464], ["Si", 0.6665, 0.333, 0.6465], ["Si", 0.8305, 0.6661, 0.645], ["Si", 0.8321, 0.166, 0.6477], ["C", 0.1676, 0.6657, 0.6305], ["C", 0.3336, 0.9981, 0.6318], ["C", 0.1659, 0.1648, 0.6305], ["C", 0.3336, 0.4988, 0.6327], ["C", 0.4984, 0.8317, 0.6317], ["C", 0.4984, 0.332, 0.6322], ["C", 0.6653, 0.6669, 0.6311], ["C", 0.8312, 0.9977, 0.6327], ["C", 0.6658, 0.1655, 0.6315], ["C", 0.8337, 0.5002, 0.6317], ["C", 0.9992, 0.8317, 0.6309], ["C", 0.9999, 0.3314, 0.6319], ["Si", 0.1671, 0.6666, 0.5864], ["Si", 0.3337, 0.9998, 0.5869], ["Si", 0.1665, 0.1665, 0.5865], ["Si", 0.3334, 0.4998, 0.5873], ["Si", 0.4998, 0.8331, 0.587], ["Si", 0.4995, 0.333, 0.5872], ["Si", 0.6662, 0.6669, 0.5867], ["Si", 0.8325, 0.9994, 0.5874], ["Si", 0.6663, 0.1662, 0.5871], ["Si", 0.8333, 0.4999, 0.5869], ["Si", 0.9998, 0.8329, 0.5865], ["Si", 0.9998, 0.3326, 0.5871], ["C", 0.1667, 0.5, 0.572], ["C", 0.3333, 0.8333, 0.572], ["C", 0.1667, 1.0, 0.572], ["C", 0.3333, 0.3333, 0.572], ["C", 0.5, 0.6667, 0.572], ["C", 0.5, 0.1667, 0.572], ["C", 0.6667, 0.5, 0.572], ["C", 0.8333, 0.8333, 0.572], ["C", 0.6667, 1.0, 0.572], ["C", 0.8333, 0.3333, 0.572], ["C", 0.0, 0.6667, 0.572], ["C", 0.0, 0.1667, 0.572], ["Si", 0.1667, 0.5, 0.5273], ["Si", 0.3333, 0.8333, 0.5273], ["Si", 0.1667, 1.0, 0.5273], ["Si", 0.3333, 0.3333, 0.5273], ["Si", 0.5, 0.6667, 0.5273], ["Si", 0.5, 0.1667, 0.5273], ["Si", 0.6667, 0.5, 0.5273], ["Si", 0.8333, 0.8333, 0.5273], ["Si", 0.6667, 1.0, 0.5273], ["Si", 0.8333, 0.3333, 0.5273], ["Si", 0.0, 0.6667, 0.5273], ["Si", 0.0, 0.1667, 0.5273], ["C", 0.1667, 0.6667, 0.5125], ["C", 0.3333, 0.0, 0.5125], ["C", 0.1667, 0.1667, 0.5125], ["C", 0.3333, 0.5, 0.5125], ["C", 0.5, 0.8333, 0.5125], ["C", 0.5, 0.3333, 0.5125], ["C", 0.6667, 0.6667, 0.5125], ["C", 0.8333, 0.0, 0.5125], ["C", 0.6667, 0.1667, 0.5125], ["C", 0.8333, 0.5, 0.5125], ["C", 0.0, 0.8333, 0.5125], ["C", 0.0, 0.3333, 0.5125], ["Si", 0.1667, 0.6667, 0.468], ["Si", 0.3333, 0.0, 0.468], ["Si", 0.1667, 0.1667, 0.468], ["Si", 0.3333, 0.5, 0.468], ["Si", 0.5, 0.8333, 0.468], ["Si", 0.5, 0.3333, 0.468], ["Si", 0.6667, 0.6667, 0.468], ["Si", 0.8333, 0.0, 0.468], ["Si", 0.6667, 0.1667, 0.468], ["Si", 0.8333, 0.5, 0.468], ["Si", 0.0, 0.8333, 0.468], ["Si", 0.0, 0.3333, 0.468], ["C", 1.0, 0.5, 0.4533], ["C", 0.1667, 0.8333, 0.4533], ["C", 0.0, 0.0, 0.4533], ["C", 0.1667, 0.3333, 0.4533], ["C", 0.3333, 0.6667, 0.4533], ["C", 0.3333, 0.1667, 0.4533], ["C", 0.5, 0.5, 0.4533], ["C", 0.6667, 0.8333, 0.4533], ["C", 0.5, 1.0, 0.4533], ["C", 0.6667, 0.3333, 0.4533], ["C", 0.8333, 0.6667, 0.4533], ["C", 0.8333, 0.1667, 0.4533], ["Si", 1.0, 0.5, 0.4086], ["Si", 0.1667, 0.8333, 0.4086], ["Si", 0.0, 0.0, 0.4086], ["Si", 0.1667, 0.3333, 0.4086], ["Si", 0.3333, 0.6667, 0.4086], ["Si", 0.3333, 0.1667, 0.4086], ["Si", 0.5, 0.5, 0.4086], ["Si", 0.6667, 0.8333, 0.4086], ["Si", 0.5, 1.0, 0.4086], ["Si", 0.6667, 0.3333, 0.4086], ["Si", 0.8333, 0.6667, 0.4086], ["Si", 0.8333, 0.1667, 0.4086], ["C", 0.1667, 0.6667, 0.3937], ["C", 0.3333, 0.0, 0.3937], ["C", 0.1667, 0.1667, 0.3937], ["C", 0.3333, 0.5, 0.3937], ["C", 0.5, 0.8333, 0.3937], ["C", 0.5, 0.3333, 0.3937], ["C", 0.6667, 0.6667, 0.3937], ["C", 0.8333, 0.0, 0.3937], ["C", 0.6667, 0.1667, 0.3937], ["C", 0.8333, 0.5, 0.3937], ["C", 0.0, 0.8333, 0.3937], ["C", 0.0, 0.3333, 0.3937], ["H", 0.1667, 0.6667, 0.3685], ["H", 0.3333, 0.0, 0.3685], ["H", 0.1667, 0.1667, 0.3685], ["H", 0.3333, 0.5, 0.3685], ["H", 0.5, 0.8333, 0.3685], ["H", 0.5, 0.3333, 0.3685], ["H", 0.6667, 0.6667, 0.3685], ["H", 0.8333, 0.0, 0.3685], ["H", 0.6667, 0.1667, 0.3685], ["H", 0.8333, 0.5, 0.3685], ["H", 0.0, 0.8333, 0.3685], ["H", 0.0, 0.3333, 0.3685], ["Si", 0.0012, 0.5006, 0.9994], ["Si", 0.1655, 0.8367, 0.0003], ["Si", 0.0033, 0.0041, 0.0011], ["Si", 0.1674, 0.335, 0.0017], ["Si", 0.3303, 0.6656, 0.9992], ["Si", 0.336, 0.1678, 0.9996], ["Si", 0.4999, 0.5022, 0.9989], ["Si", 0.6652, 0.8328, 0.0003], ["Si", 0.503, 0.0, 0.9996], ["Si", 0.6632, 0.3295, 0.9988], ["Si", 0.8322, 0.6674, 0.9983], ["Si", 0.8348, 0.1675, 0.0008], ["C", 0.1661, 0.6692, 0.0141], ["C", 0.3359, 0.0009, 0.0143], ["C", 0.1704, 0.169, 0.0154], ["C", 0.3336, 0.5018, 0.0149], ["C", 0.4981, 0.832, 0.0144], ["C", 0.5002, 0.335, 0.014], ["C", 0.6676, 0.6675, 0.0143], ["C", 0.8337, 0.9998, 0.0147], ["C", 0.6678, 0.1667, 0.0148], ["C", 0.8319, 0.4992, 0.0126], ["C", 0.9979, 0.8336, 0.0145], ["C", 0.9996, 0.3343, 0.0154], ["Si", 0.1667, 0.6672, 0.059], ["Si", 0.334, 0.0001, 0.0591], ["Si", 0.1679, 0.1672, 0.0596], ["Si", 0.3336, 0.5005, 0.0592], ["Si", 0.4991, 0.8328, 0.0591], ["Si", 0.4998, 0.3336, 0.0588], ["Si", 0.667, 0.6668, 0.0589], ["Si", 0.8333, 0.9996, 0.0593], ["Si", 0.6668, 0.1667, 0.0592], ["Si", 0.8327, 0.4996, 0.0584], ["Si", 0.999, 0.833, 0.0592], ["Si", 0.9995, 0.3335, 0.0595], ["C", 0.1667, 0.5, 0.0741], ["C", 0.3333, 0.8333, 0.0741], ["C", 0.1667, 1.0, 0.0741], ["C", 0.3333, 0.3333, 0.0741], ["C", 0.5, 0.6667, 0.0741], ["C", 0.5, 0.1667, 0.0741], ["C", 0.6667, 0.5, 0.0741], ["C", 0.8333, 0.8333, 0.0741], ["C", 0.6667, 1.0, 0.0741], ["C", 0.8333, 0.3333, 0.0741], ["C", 0.0, 0.6667, 0.0741], ["C", 0.0, 0.1667, 0.0741], ["Si", 0.1667, 0.5, 0.1187], ["Si", 0.3333, 0.8333, 0.1187], ["Si", 0.1667, 1.0, 0.1187], ["Si", 0.3333, 0.3333, 0.1187], ["Si", 0.5, 0.6667, 0.1187], ["Si", 0.5, 0.1667, 0.1187], ["Si", 0.6667, 0.5, 0.1187], ["Si", 0.8333, 0.8333, 0.1187], ["Si", 0.6667, 1.0, 0.1187], ["Si", 0.8333, 0.3333, 0.1187], ["Si", 0.0, 0.6667, 0.1187], ["Si", 0.0, 0.1667, 0.1187], ["C", 0.1667, 0.6667, 0.1336], ["C", 0.3333, 0.0, 0.1336], ["C", 0.1667, 0.1667, 0.1336], ["C", 0.3333, 0.5, 0.1336], ["C", 0.5, 0.8333, 0.1336], ["C", 0.5, 0.3333, 0.1336], ["C", 0.6667, 0.6667, 0.1336], ["C", 0.8333, 0.0, 0.1336], ["C", 0.6667, 0.1667, 0.1336], ["C", 0.8333, 0.5, 0.1336], ["C", 0.0, 0.8333, 0.1336], ["C", 0.0, 0.3333, 0.1336], ["Si", 0.1667, 0.6667, 0.1781], ["Si", 0.3333, 0.0, 0.1781], ["Si", 0.1667, 0.1667, 0.1781], ["Si", 0.3333, 0.5, 0.1781], ["Si", 0.5, 0.8333, 0.1781], ["Si", 0.5, 0.3333, 0.1781], ["Si", 0.6667, 0.6667, 0.1781], ["Si", 0.8333, 0.0, 0.1781], ["Si", 0.6667, 0.1667, 0.1781], ["Si", 0.8333, 0.5, 0.1781], ["Si", 0.0, 0.8333, 0.1781], ["Si", 0.0, 0.3333, 0.1781], ["C", 1.0, 0.5, 0.1928], ["C", 0.1667, 0.8333, 0.1928], ["C", 0.0, 0.0, 0.1928], ["C", 0.1667, 0.3333, 0.1928], ["C", 0.3333, 0.6667, 0.1928], ["C", 0.3333, 0.1667, 0.1928], ["C", 0.5, 0.5, 0.1928], ["C", 0.6667, 0.8333, 0.1928], ["C", 0.5, 1.0, 0.1928], ["C", 0.6667, 0.3333, 0.1928], ["C", 0.8333, 0.6667, 0.1928], ["C", 0.8333, 0.1667, 0.1928], ["Si", 1.0, 0.5, 0.2374], ["Si", 0.1667, 0.8333, 0.2374], ["Si", 0.0, 0.0, 0.2374], ["Si", 0.1667, 0.3333, 0.2374], ["Si", 0.3333, 0.6667, 0.2374], ["Si", 0.3333, 0.1667, 0.2374], ["Si", 0.5, 0.5, 0.2374], ["Si", 0.6667, 0.8333, 0.2374], ["Si", 0.5, 1.0, 0.2374], ["Si", 0.6667, 0.3333, 0.2374], ["Si", 0.8333, 0.6667, 0.2374], ["Si", 0.8333, 0.1667, 0.2374], ["C", 0.1667, 0.6667, 0.2523], ["C", 0.3333, 0.0, 0.2523], ["C", 0.1667, 0.1667, 0.2523], ["C", 0.3333, 0.5, 0.2523], ["C", 0.5, 0.8333, 0.2523], ["C", 0.5, 0.3333, 0.2523], ["C", 0.6667, 0.6667, 0.2523], ["C", 0.8333, 0.0, 0.2523], ["C", 0.6667, 0.1667, 0.2523], ["C", 0.8333, 0.5, 0.2523], ["C", 0.0, 0.8333, 0.2523], ["C", 0.0, 0.3333, 0.2523], ["H", 0.1667, 0.6667, 0.2775], ["H", 0.3333, 0.0, 0.2775], ["H", 0.1667, 0.1667, 0.2775], ["H", 0.3333, 0.5, 0.2775], ["H", 0.5, 0.8333, 0.2775], ["H", 0.5, 0.3333, 0.2775], ["H", 0.6667, 0.6667, 0.2775], ["H", 0.8333, 0.0, 0.2775], ["H", 0.6667, 0.1667, 0.2775], ["H", 0.8333, 0.5, 0.2775], ["H", 0.0, 0.8333, 0.2775], ["H", 0.0, 0.3333, 0.2775], ["O", 0.84, 0.1587, 0.9618], ["O", 0.5014, 0.5154, 0.9611], ["O", 0.5398, 0.2943, 0.9009], ["O", 0.6382, 0.8164, 0.6866], ["O", 0.5836, 0.9297, 0.7564], ["O", 0.0323, 0.1677, 0.7433], ["O", 0.3232, 0.6573, 0.9601], ["O", 0.0145, 0.8001, 0.787], ["O", 0.8742, 0.8432, 0.8548], ["Ti", 0.9785, 0.3005, 0.7571], ["O", 0.6698, 0.3345, 0.6845], ["O", 0.8614, 0.028, 0.9154], ["O", 0.8054, 0.5391, 0.8951], ["O", 0.17, 0.3119, 0.6849], ["Ti", 0.6628, 0.5004, 0.7899], ["Ti", 0.0138, 0.2011, 0.9361], ["Ti", 0.703, 0.733, 0.838], ["O", 0.0181, 0.5054, 0.9611], ["O", 0.1545, 0.3323, 0.9633], ["O", 0.6998, 0.1367, 0.8228], ["O", 0.1572, 0.858, 0.9619], ["O", 0.5762, 0.8503, 0.9046], ["O", 0.6523, 0.8348, 0.9615], ["O", 0.381, 0.661, 0.7906], ["O", 0.306, 0.5163, 0.9092], ["Ti", 0.2368, 0.8482, 0.8842], ["O", 0.8065, 0.0374, 0.8612], ["O", 0.0909, 0.4986, 0.7469], ["Ti", 0.21, 0.5074, 0.8086], ["O", 0.0108, 0.336, 0.7998], ["O", 0.013, 0.9974, 0.684], ["O", 0.1384, 0.9852, 0.7327], ["O", 0.0206, 0.6873, 0.7324], ["O", 0.8683, 0.0245, 0.7968], ["Sc", 0.5779, 0.1228, 0.7825], ["O", 0.0105, 0.8723, 0.9075], ["O", 0.6448, 0.6401, 0.9003], ["O", 0.8261, 0.6813, 0.6842], ["Ti", 0.6529, 0.6373, 0.7151], ["Ti", 0.3267, 0.2541, 0.7826], ["O", 0.2129, 0.4884, 0.8485], ["Ti", 0.9639, 0.0238, 0.8792], ["O", 0.1558, 0.8924, 0.85], ["O", 0.061, 0.1888, 0.8529], ["O", 0.7917, 0.2409, 0.7532], ["O", 0.5203, 0.3059, 0.7926], ["Sc", 0.5945, 0.9824, 0.864], ["O", 0.3369, 0.154, 0.9603], ["O", 0.0275, 0.0286, 0.9625], ["O", 0.15, 0.6717, 0.9054], ["Ti", 0.1632, 0.9994, 0.937], ["O", 0.6889, 0.7004, 0.7937], ["O", 0.2856, 0.3847, 0.7967], ["O", 0.1881, 0.0697, 0.7951], ["O", 0.6399, 0.302, 0.9606], ["Ti", 0.9846, 0.829, 0.7097], ["O", 0.1475, 0.6688, 0.803], ["Ti", 0.8371, 0.6917, 0.9164], ["O", 0.6507, 0.5323, 0.8382], ["O", 0.8232, 0.1666, 0.6857], ["Ti", 0.5155, 0.168, 0.9319], ["O", 0.5286, 0.6863, 0.7385], ["O", 0.8313, 0.6723, 0.9592], ["O", 0.3192, 0.8048, 0.7313], ["O", 0.3169, 0.0088, 0.9109], ["Ti", 0.6022, 0.4621, 0.8808], ["Sc", 0.9881, 0.971, 0.7702], ["O", 0.3277, 0.6711, 0.6858], ["Ti", 0.495, 0.8164, 0.7173], ["O", 0.1587, 0.8217, 0.6842], ["Sc", 0.3325, 0.9998, 0.7154], ["Ti", 0.1528, 0.5369, 0.9301], ["Ti", 0.8821, 0.1513, 0.8256], ["Ti", 0.0042, 0.6303, 0.7757], ["O", 0.6289, 0.1088, 0.9066], ["O", 0.827, 0.4957, 0.7909], ["O", 0.5208, 0.0076, 0.9605], ["Ti", 0.1724, 0.1793, 0.7118], ["O", 0.5934, 0.8183, 0.8302], ["O", 0.313, 0.1466, 0.6848], ["O", 0.5021, 0.1293, 0.7397], ["O", 0.3969, 0.3896, 0.8708], ["O", 0.5028, 0.9952, 0.6863], ["Sc", 0.4924, 0.6546, 0.9322], ["Ti", 0.1511, 0.6367, 0.7126], ["O", 0.5246, 0.516, 0.6856], ["O", 0.382, 0.8617, 0.8638], ["Ti", 0.2023, 0.8955, 0.8101], ["O", 0.6533, 0.5244, 0.7464], ["O", 0.0235, 0.513, 0.6836], ["Ti", 0.5615, 0.7826, 0.7846], ["O", 0.1366, 0.161, 0.9077], ["O", 0.0406, 0.3471, 0.9093], ["Sc", 0.6796, 0.193, 0.7106], ["O", 0.3173, 0.2706, 0.7403], ["Ti", 0.6725, 0.9912, 0.9328], ["O", 0.3896, 0.9804, 0.8009], ["O", 0.8476, 0.8192, 0.7355], ["Ti", 0.2243, 0.3609, 0.8801]]}, "definitions": "The barrier for holes is the channel's valence edge less the insulator's, and that for electrons is the insulator's conduction edge less the channel's. By our own rule, the glass's valence edge passes over one filled level for every 20 anions, which in oxides usually puts it 0.2 to 0.7 eV under the highest, and with nitrogen can put it further. Its conduction edge passes over up to as many empty levels that are spread over fewer than ten atoms.", "run_times": ["r²SCAN and HSE06 on the channel's crystal (8 atoms): 8 s on 16 vCPUs (Intel Xeon).", "melt, quench and vibrations of the glass with PET-MAD, 6 runs (116 atoms): 2,890 to 3,212 s each on 4 vCPUs (AMD EPYC).", "r²SCAN relaxation of the glass in the DFT code, 6 runs (116 atoms): 188 to 432 s each on 16 vCPUs (AMD EPYC, Intel Xeon).", "levels of the glass in the DFT code, once with HSE06 and twice with dielectric-dependent PBE0, 6 runs (116 atoms): 326 to 582 s each on 16 vCPUs (AMD EPYC, Intel Xeon).", "melt and quench of the insulator on the channel with PET-MAD, 10 runs (267 atoms): 1,107 to 2,271 s each on 16 vCPUs (AMD EPYC, Intel Xeon).", "r²SCAN relaxation of the stack in the DFT code, 10 runs (363 atoms): 186 to 449 s each on 16 vCPUs (Intel Xeon)."]}